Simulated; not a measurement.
{"formula": "RuP3", "space_group": "P-1", "property": "self-trapping of a carrier as a small polaron", "of": {"carrier": "electron"}, "method": {"name": "r²SCAN supercell at one k-point, searched from several distortions in PBEsol, with the carrier's self-interaction avoided by taking its energy from an orbital of the distorted, neutral cell and its forces from a run with a twentieth of it", "program": "VASP 6.6.1, with our DFT code for the permittivities", "known_error": "In 34 cases in oxides and halides, of which only three were free holes, it agreed with measurement on whether a carrier traps itself."}, "notes": ["A starting distortion around a single atom was calculated for Ru, and for no other element.", "Only a few of the crystal's bonds and sites were distorted, so a trap elsewhere isn't ruled out.", "The remaining notes are on the crystal's structure and ground state.", "The gap in r²SCAN is typically 20 to 30% too narrow, by our tests."], "structure": {"cell": {"a": 5.895, "b": 5.953, "c": 8.118, "alpha": 68.66, "beta": 70.26, "gamma": 72.78}, "sites": [["Ru", "2i", 0.2232, 0.3664, 0.0437], ["Ru", "2i", 0.2726, 0.0699, 0.6278], ["P", "2i", 0.1604, 0.7815, 0.3424], ["P", "2i", 0.1774, 0.6619, 0.7658], ["P", "2i", 0.1825, 0.0519, 0.9409], ["P", "2i", 0.3068, 0.4713, 0.5521], ["P", "2i", 0.3297, 0.0814, 0.3195], ["P", "2i", 0.3476, 0.6832, 0.0855]], "relaxed_in": "r²SCAN", "starting_structure": "a calculated one from the Materials Project"}, "values": {"trapping_energy_eV": 0.0}, "ground_state": {"method": "r²SCAN", "program": "our DFT code", "energy_above_hull_meV_per_atom": 0, "magnetic_order": "none"}, "notes_on_the_results": {"notes": ["The supercell has 64 atoms, and its images lie 9.5 Å apart. In that cell, at one mean-value k-point, away from Γ, VASP relaxed four starting distortions with PBEsol, in which none bound the electron, and then the likeliest of them with r²SCAN. In r²SCAN, at that k-point, the undistorted cell's lowest empty orbital is 67% on Ru and 33% on P, counting only what lies within spheres about the atoms, which would miss much of it if it is s-like.", "No self-trapped electron was found. From the likeliest starting structure it spread too far to count as localised in both functionals, even when the forces that it exerts on the atoms were artificially increased. So the trapping energy is given as 0. A large polaron, wider than the cell, isn't ruled out."]}, "run_times": {"this_property": ["Our DFT code, r²SCAN single point (16 atoms, 48 k-points): 12 s on 4 vCPUs (AMD EPYC).", "Our DFT code, r²SCAN DFPT Γ-point phonons, permittivity and Born charges with their ground state (16 atoms, 112 k-points, further k-points of its own for the field's response): 2.4 min on 16 vCPUs (AMD EPYC)."]}}